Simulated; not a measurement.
{"formula": "RbCdClF2", "space_group": "P4mm", "property": "relaxed structure and formation energy", "method": {"name": "r²SCAN", "program": "dft", "known_error": "On oxides and halides in our tests, it missed measured formation enthalpies by 0.07 eV per atom and volumes by 1% on average. Its competing phases and elements may have used any of our builds. Put on one zero, their energies agreed within 0.13 meV per atom in nine of ten, but about one magnetic run in fifty ended in another state."}, "notes": ["A learned potential took the relaxation's first steps, and DFT finished it. No distortion of lower symmetry was looked for, except any that an order of spins or orbitals brings, so the crystal may be unstable against one.", "The hull is built from a list of measured and predicted phases of these elements, in the same method. Most of those were relaxed by a learned potential and then loosely by DFT, which in a few left the potential's cell as it was.", "The formation energy is relative to bcc Rb, hcp Cd, Cl₂ molecules and F₂ molecules.", "Our list of phases has no other structure of this formula, so none was compared.", "The gap of a halide in r²SCAN is typically 25 to 35% too narrow, by our tests."], "structure": {"cell": {"a": 4.273, "c": 6.203}, "sites": [["Rb", "1a", 0, 0, 0], ["Cd", "1b", 0.5, 0.5, 0.3938], ["Cl", "1b", 0.5, 0.5, 0.7947], ["F", "2c", 0.5, 0, 0.2947]], "relaxed_in": "r²SCAN", "before_relaxation": {"source": "a calculated one, made by putting other elements into a structure from the Materials Project or the Crystallography Open Database and relaxing it with the learned potential PET-OMat", "space_group": "P4mm", "cell": {"a": 4.284, "c": 6.579}, "sites": [["Rb", "1a", 0, 0, 0], ["Cd", "1b", 0.5, 0.5, 0.3988], ["Cl", "1b", 0.5, 0.5, 0.7755], ["F", "2c", 0.5, 0, 0.2859]]}}, "values": {"formation_energy_eV_per_atom": -2.357, "energy_above_hull_meV_per_atom": 53, "cohesive_energy_eV_per_atom": 3.33, "band_gap_eV": 4.05, "gap_is_direct": true, "least_direct_gap_eV": 4.05, "density_g_per_cm3": 3.98, "volume_Å3_per_atom": 22.65, "magnetic_order": "none", "dimensions_of_bonding": 3, "is_polar": true, "nearest_neighbours_Å": {"Cd–F": 2.22, "Cd–Cl": 2.49, "Rb–F": 2.81}, "neighbours": {"Rb": "4 F at 2.81 Å and 4 Cl at 3.28 Å", "Cd": "4 F at 2.22 Å and 1 Cl at 2.49 Å [CdF₄Cl square pyramid]", "Cl": "1 Cd at 2.49 Å and 4 Rb at 3.28 Å", "F": "2 Cd at 2.22 Å (148° apart) and 2 Rb at 2.81 Å"}, "shortest_distances_of_other_pairs_Å": {"Rb–Cd": 3.89}, "lowest_mixture_of_other_formulas": [{"formula": "Rb2CdCl2F2", "space_group": "I4/mmm", "share_of_atoms": 0.7, "formation_energy_eV_per_atom": -2.374, "structure_is_from": "Alexandria"}, {"formula": "CdF2", "space_group": "Fm-3m", "share_of_atoms": 0.3, "formation_energy_eV_per_atom": -2.495, "structure_is_from": "the Materials Project"}], "energy_above_that_mixture_meV_per_atom": 53}, "notes_on_the_results": {"notes": ["Through its 1 Cl and 4 F, Cd shares corners with 4 Cd (Cd–F–Cd 148°). That count leaves out Rb.", "No moments survive from a start with parallel spins.", "The band gap is direct, at Γ. The valence bands are as high at Z, to within 0.01 eV."]}, "run_times": {"relaxation_and_ground_state": ["r²SCAN single point, 2 runs (5 atoms): 6 s (360 k-points) and 20 s (96 k-points, spin-polarised) on 4 vCPUs.", "r²SCAN relaxation (5 atoms, 96 k-points, 9 steps): 15 s on 4 vCPUs (Intel Xeon).", "r²SCAN single point with band energies, 2 runs (5 atoms, 96 k-points): 8 s (bands at 12 k-points) and 20 s (bands at 78 k-points) on 4 vCPUs (Intel Xeon).", "Together these used 4.6 vCPU-minutes."]}}